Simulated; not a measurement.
{"formula": "LiAg5Br6", "space_group": "P3m1", "property": "effective masses", "method": {"name": "r²SCAN+rVV10 without spin–orbit coupling or phonons, as the bare bands' conductivity masses, averaged over each edge's carriers at 300 K", "program": "The DFT code and BoltzTraP2 26.3.1", "known_error": "In our tests against HSE06 with spin–orbit coupling, r²SCAN's mean masses were 8% off for the electrons of 12 semiconductors and 13% off for the holes of nine, which were mostly too light."}, "notes": ["A carrier's mass is the harmonic mean over directions.", "The distance to the next band is the least at one k-point, among the states within 0.1 eV of the edge.", "Spin–orbit coupling splits a degenerate valence top, and can make the holes' density-of-states mass lighter.", "Values are capped at 50 mₑ. A heavier mass is only rough, and the interpolation's noise can make it far too light.", "The remaining notes are on the crystal's structure and ground state.", "r²SCAN+rVV10 puts Cu's and Ag's filled d levels too high, so such a compound's gap is typically 1 to 2 eV too narrow, and can close."], "values": {"electron_mass_mₑ": 0.37, "electron_masses_by_direction_mₑ": {"in the ab plane": 0.34, "along c": 0.46}, "electron_density_of_states_mass_mₑ": 0.35, "effective_density_of_conduction_states_at_300_K_per_cm3": 5.2e+18, "conduction_bottom_at": "Γ", "distance_to_the_next_conduction_band_eV": 0.61, "hole_mass_mₑ": 1.2, "hole_masses_by_direction_mₑ": {"in the ab plane": 0.77, "along c": "over 50"}, "hole_density_of_states_mass_mₑ": 2.2, "effective_density_of_valence_states_at_300_K_per_cm3": 8.1e+19, "valence_top_at": "Γ", "distance_to_the_next_valence_band_eV": 0.0}, "structure": {"cell": {"a": 4.354, "c": 19.787}, "sites": [["Li", "1a", 0, 0, 0], ["Ag", "1a", 0, 0, 0.3428], ["Ag", "1b", "1/3", "2/3", 0.1064], ["Ag", "1b", "1/3", "2/3", 0.4291], ["Ag", "1b", "1/3", "2/3", 0.765], ["Ag", "1c", "2/3", "1/3", 0.6787], ["Br", "1a", 0, 0, 0.1422], ["Br", "1a", 0, 0, 0.4827], ["Br", "1b", "1/3", "2/3", 0.2892], ["Br", "1b", "1/3", "2/3", 0.6253], ["Br", "1b", "1/3", "2/3", 0.9684], ["Br", "1c", "2/3", "1/3", 0.8187]], "relaxed_in": "r²SCAN+rVV10", "starting_structure": "a calculated one, made by putting other elements into a structure from the Materials Project or the Crystallography Open Database and relaxing it with the learned potential PET-OMat"}, "ground_state": {"method": "r²SCAN+rVV10", "program": "dft", "energy_above_hull_meV_per_atom": 79, "magnetic_order": "none"}, "notes_on_the_results": {"notes": ["Holes, whose edge lies at Γ: 0.77 mₑ in the ab plane and 1100 along c, with a harmonic mean of 1.16. Their density-of-states mass, with all bands and valleys, is 2.19 mₑ. Two bands meet at the edge, to within 5 meV.", "The remaining notes are on the crystal's structure and ground state.", "Started from a learned potential's guess instead, DFT relaxes the crystal into another form, with space group P3m1 and 28.81 Å³ per atom, which is 11 meV per atom lower, and which the energy above the hull doesn't count."]}, "run_times": {"this_property": ["r²SCAN+rVV10 single point with band energies, 3 runs (12 atoms, 36 k-points): from 14 s (bands at 3 k-points) to 25 s (bands at 27 k-points) on 4 vCPUs (Intel Xeon), summing to 55 s.", "r²SCAN+rVV10 single point with band energies, 4 runs (12 atoms, 36 k-points): from 7 s (bands at 43 k-points) to 25 s (bands at 320 k-points) on 16 vCPUs, summing to 56 s.", "BoltzTraP2, band interpolation and Boltzmann transport (12 atoms, 6 bands, 96 irreducible k-points): 8 s on 4 vCPUs (AMD EPYC).", "Together these used 19 vCPU-minutes."]}}